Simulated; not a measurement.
{"formula": "BaV6O11", "space_group": "P6_3/mmc", "property": "the elastic constants, and the bulk, shear and Young's moduli", "method": {"name": "small strains, starting from the crystal as relaxed in BLYP", "program": "our DFT code", "run_in": "BLYP", "as_run": ["Our DFT code strained the relaxed crystal, in BLYP."], "in_general": "The cell is strained slightly along each independent direction, its atoms are relaxed, and the elastic constants are read from the stresses, in the ground state's own method and magnetic order. The moduli are Hill's means for a dense polycrystal at 0 K. They say how a perfect crystal gives at first, and nothing of when it yields or breaks. Our DFT code, VASP or ABINIT gives the forces and stresses, and our own scripts fit the constants to them. Outside our DFT code they also relax the atoms, and they correct VASP's stress for its cutoff.", "caveats": ["The ground state's runs didn't search the filling of the open d or f shell, so a state of lower energy, perhaps with a gap, may have been missed."]}, "notes": ["Our DFT code strained the relaxed crystal, in BLYP."], "caution": "Some of these results are doubtful; see the notes after them.", "structure": {"cell": {"a": 5.892, "c": 13.49}, "sites": [["Ba", "2c", "1/3", "2/3", 0.25], ["V", "2d", "1/3", "2/3", 0.75], ["V", "4e", 0, 0, 0.1461], ["V", "6g", 0.5, 0, 0], ["O", "4f", "1/3", "2/3", 0.5854], ["O", "6h", 0.8485, 0.697, 0.25], ["O", "12k", 0.1698, 0.3396, 0.079]], "relaxed_in": "BLYP", "starting_structure": "a calculated one from the Materials Project"}, "values": {"bulk_modulus_in_GPa": 171, "shear_modulus_in_GPa": 86, "Young's_modulus_in_GPa": 222}, "notes_on_the_results": {"notes": ["Elastic constants in GPa (atoms relaxed under strains of about 2%, x along a and y in the plane of a and b): C₁₁ = 317, C₁₂ = 138, C₁₃ = 103, C₃₃ = 243, C₄₄ = 83.0.", "A polycrystal, by Hill's mean: bulk modulus 171 GPa, shear modulus 86.3 GPa, Young's modulus 222 GPa, Poisson's ratio 0.28.", "A strain moves atoms by up to 0.14 Å, so a constant may depend on the strain's size."]}, "run_times": {"this_calculation": ["Our DFT code, BLYP relaxation in a fixed cell for the elastic constants, 11 runs (36 atoms, 720 k-points, spin-polarised): from 3.1 min (6 steps) to 89 min (14 steps) on 16 vCPUs, summing to 3.9 h.", "Our DFT code, BLYP single point for the elastic constants (36 atoms, 720 k-points, spin-polarised): 1.8 min on 16 vCPUs (Intel Xeon).", "Together these used 63 vCPU-hours."]}}